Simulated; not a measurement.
{"formula": "AlZrBr7", "space_group": "Pc", "property": "relaxed structure and formation energy", "method": {"name": "r²SCAN+rVV10", "program": "dft", "known_error": "On crystals of molecules or chains in our tests, it missed measured formation enthalpies by 0.07 eV per atom and volumes by 3% on average. Its competing phases and elements may have used any of our builds. Put on one zero, their energies agreed within 0.13 meV per atom in nine of ten, but about one magnetic run in fifty ended in another state."}, "notes": ["A learned potential took the relaxation's first steps, and DFT finished it. No distortion of lower symmetry was looked for, except any that an order of spins or orbitals brings, so the crystal may be unstable against one.", "The hull is built from a list of measured and predicted phases of these elements, in the same method. Most of those were relaxed by a learned potential and then loosely by DFT, which in a few left the potential's cell as it was.", "In our tests the cohesive energies of 22 transition metals missed by 0.4 eV per atom on average, and a compound carries its elements' errors in proportion.", "A label such as Br1 counts that element's sites, in the structure's order.", "Our list of phases has no other structure of this formula, so none was compared.", "The gap of a halide in r²SCAN+rVV10 is typically 25 to 35% too narrow, by our tests."], "caution": "Some of these results are doubtful; see the notes after them.", "values": {"formation_energy_eV_per_atom": -1.398, "energy_above_hull_meV_per_atom": 34, "cohesive_energy_eV_per_atom": 3.63, "band_gap_eV": 3.48, "gap_is_direct": true, "least_direct_gap_eV": 3.48, "density_g_per_cm3": 3.5, "volume_Å3_per_atom": 35.68, "magnetic_order": "none", "dimensions_of_bonding": 1, "is_polar": true, "nearest_neighbours_Å": {"Al–Br": 2.24, "Zr–Br": 2.47}, "neighbours": {"Al": "4 Br at 2.24 to 2.35 Å [AlBr₄ tetrahedron, angles 99 to 114°]", "Zr": "6 Br (3 at 2.47 to 2.49 and 3 at 2.85 to 2.93 Å) [ZrBr₆ octahedron, uneven bonds, angles 77 to 103°]", "Br1, Br3 and Br7": "1 Al at 2.33 to 2.35 Å and 1 Zr at 2.85 to 2.93 Å (Al–Br–Zr 91 to 119°)", "Br2, Br4 and Br5": "1 Zr at 2.47 to 2.49 Å", "Br6": "1 Al at 2.24 Å"}, "shortest_distances_of_other_pairs_Å": {"Al–Zr": 3.73}, "lowest_mixture_of_other_formulas": [{"formula": "ZrBr4", "space_group": "P2/c", "share_of_atoms": 0.556, "formation_energy_eV_per_atom": -1.582, "structure_is_by_analogy": true}, {"formula": "AlBr3", "space_group": "C2/m", "share_of_atoms": 0.444, "formation_energy_eV_per_atom": -1.246, "structure_is_by_analogy": true}], "energy_above_that_mixture_meV_per_atom": 34}, "structure": {"cell": {"a": 6.738, "b": 6.23, "c": 15.301, "beta": 89.45}, "sites": [["Al", "2a", 0, -0.1019, 0], ["Zr", "2a", 0.2096, 0.3102, 0.1502], ["Br", "2a", 0.0161, 0.4753, 0.503], ["Br", "2a", 0.0093, 0.4662, 0.7515], ["Br", "2a", 0.3191, 0.0494, 1.0041], ["Br", "2a", 0.3538, 0.0487, 0.2539], ["Br", "2a", 0.5053, 0.4613, 0.6204], ["Br", "2a", 0.8219, -0.0059, 0.8832], ["Br", "2a", 0.868, 0.0443, 0.1292]], "relaxed_in": "r²SCAN+rVV10", "before_relaxation": {"source": "a calculated one from the Open Quantum Materials Database", "space_group": "Pc", "cell": {"a": 7.342, "b": 6.366, "c": 15.562, "beta": 98.33}, "sites": [["Al", "2a", 0, 0.017, 0], ["Zr", "2a", 0.2637, 0.4256, 0.1438], ["Br", "2a", 0.0144, 0.3506, 0.5004], ["Br", "2a", 0.1244, 0.3486, 0.7477], ["Br", "2a", 0.2957, 0.1643, 0.9964], ["Br", "2a", 0.4369, 0.1773, 0.2494], ["Br", "2a", 0.5251, 0.3601, 0.6043], ["Br", "2a", 0.7883, 0.1241, 0.8883], ["Br", "2a", 0.9392, 0.1659, 0.1321]]}}, "notes_on_the_results": {"notes": ["The crystal's relaxation moved far from the starting structure.", "Through its 4 Br, Al shares an edge with 1 Zr, and a corner with 1 Zr. Through its 6 Br, Zr shares an edge with 1 Al, and a corner with 1 Al.", "The strongest bonds, judged by their lengths, form chains, and the shortest contact between those is Br–Br at 3.75 Å.", "The formation energy is relative to fcc Al, ω-Zr (lower in r²SCAN+rVV10 than its usual form) and solid Br₂.", "The AlBr₃ in the mixture lies 26 meV per atom below a measured form, which is in space group P2_1/c (COD 1557154).", "No moments survive from a start with parallel spins.", "The band gap is direct, at the zone-boundary point k = (0.5, 0, 0). The conduction bands are as low at the zone-boundary point k = (0.5, 0, 0.5), to within 0.01 eV. Here k is in the reciprocal axes of the conventional cell."]}, "run_times": {"relaxation_and_ground_state": ["The learned potential PET-MAD, first guess at the structure, which DFT may not use (18 atoms): 19 s on 4 vCPUs (AMD EPYC).", "r²SCAN+rVV10 single point (18 atoms, 18 k-points, spin-polarised): 10 s on 16 vCPUs (AMD EPYC).", "r²SCAN+rVV10 relaxation, 3 runs (18 atoms): from 13 s (18 k-points, 2 steps) to 29 s (18 k-points, 9 steps) on 16 vCPUs (Intel Xeon), summing to 55 s.", "r²SCAN+rVV10 single point with band energies, 2 runs (18 atoms, 18 k-points): 28 s (bands at 45 k-points) and 31 s (bands at 39 k-points) on 16 vCPUs (Intel Xeon).", "Together these used 34 vCPU-minutes."]}}